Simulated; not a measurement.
{"formula": "AlTiV2O6", "space_group": "R3", "property": "refractive index and optical absorption", "method": {"name": "r²SCAN+U by independent particles, moved to HSE06's gap, without excitons, local fields, phonons or spin–orbit coupling", "program": "dft", "known_error": "We have no test on magnets, and in our tests on 54 other crystals with direct gaps over 1.2 eV, it missed the refractive index measured below the gap by 3% on average."}, "notes": ["HSE06 can hold up moments and open a false gap in a compound that is really a metal, as many with one d electron or a mixed valence are.", "The onsets share the error of HSE06's gap. In our tests on seven magnetic oxides of Ti or V, HSE06's gap was 0.9 to 2.2 eV wider than the measured one.", "The remaining notes are on the crystal's structure and ground state.", "In our tests on oxides, the gap in r²SCAN with a U missed measured ones by 0.5 eV on average, and was about as often too wide as too narrow.", "r²SCAN+U can choose the wrong magnetic order, or give one to a crystal that really has none."], "caution": "Some of these results are doubtful; see the notes after them.", "values": {"refractive_index_at_long_wavelengths": 2.66, "electronic_permittivity": 7.09, "refractive_index_at_589_nm": 2.67, "refractive_index_at_589_nm_by_polarisation": {"across c": 2.86, "along c": 2.39}, "birefringence_at_long_wavelengths": 0.294, "birefringence_at_589_nm": 0.465, "abbe_number": null, "onset_of_direct_absorption_at_1_per_μm_eV": 1.4, "onset_above_band_gap_eV": 0.03, "onset_of_direct_absorption_at_10_per_μm_eV": 1.52, "direct_absorption_at_589_nm_per_μm": 38, "efficiency_of_an_ideal_solar_cell_0.5_μm_thick_by_direct_absorption_percent": 32.5}, "structure": {"cell": {"a": 4.993, "c": 13.724}, "sites": [["Al", "3a", 0, 0, 0], ["Ti", "3a", 0, 0, 0.4981], ["V", "3a", 0, 0, 0.2028], ["V", "3a", 0, 0, 0.7001], ["O", "9b", 0.0129, 0.3776, 0.2695], ["O", "9b", 0.0207, 0.6492, 0.7636]], "relaxed_in": "r²SCAN+U (U = 1.4 eV on Ti and 1 eV on V)", "starting_structure": "a calculated one from the Alexandria database"}, "ground_state": {"method": "r²SCAN+U", "program": "dft", "energy_above_hull_meV_per_atom": 46, "magnetic_order": "antiferromagnetic"}, "notes_on_the_results": {"notes": ["Every transition is moved up by 0.76 eV, which makes the least direct gap 1.40 eV, as in HSE06. The band gap in HSE06 is 1.37 eV, and without phonons nothing is absorbed between the two.", "The transition across r²SCAN+U's least direct gap is weak: its Kane energy 2|p|²/m is 0.02 eV, as a mean over polarisations (0.00 across c and 0.07 along c). No transition at that point up to 3.0 eV higher has a mean Kane energy of 1 eV.", "Up to 8 eV, the mean ε₂, smoothed by 0.1 eV, has peaks of 6.5 at 1.6 eV, 8.3 at 2.1 eV, 1.4 at 3.2 eV and 3.8 at 5.6 eV.", "Light of 589 nm lies above the direct gap, so the index there is the real part of a complex one, which we haven't tested and which can change fast with the wavelength. The mean index doesn't rise from 656 nm to 486, where it is 3.03 and 1.60, so it has no Abbe number.", "Sunlight (AM1.5G) offers 34.0 mA/cm² above the band gap of 1.37 eV, of which a film 500 nm thick on a mirror, with no reflection at its front, absorbs 32.9. With only the radiative loss of a perfect absorber with that gap, a film's efficiency would be 32.5%. That is as uncertain as the absorption near the edge.", "The shift exceeds the gap that it corrects, so the strength of the absorption near the edge is uncertain. Where that absorption is strong, the index is uncertain too, even at long wavelengths. In a magnet one shift for all transitions is crude, and those within an ion's own shell, which colour many such crystals, are missing."]}, "run_times": {"this_property": ["HSE06 single point with band energies (20 atoms, 49 k-points, bands at 3 k-points, spin-polarised): 57 s on 16 vCPUs (AMD EPYC).", "r²SCAN+U single point with independent-particle optics (20 atoms, 256 k-points, 156 bands, k·p interpolation between the k-points, spin-polarised): 77 s on 16 vCPUs (AMD EPYC).", "r²SCAN+U single point with independent-particle optics (20 atoms, 256 k-points, 1 k-point for the optics, 55 empty bands, spin-polarised): 32 s on 16 vCPUs (AMD EPYC).", "Together these used 44 vCPU-minutes."]}}